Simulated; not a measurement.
{"formula": "Ba3Mg2Ag2Au4", "space_group": "P-3m1", "property": "relaxed structure and formation energy", "method": {"name": "r²SCAN", "program": "dft", "known_error": "On alloys and other crystals with few anions or none in our tests, it missed measured formation enthalpies by 0.05 eV per atom and volumes by 1.5% on average. Its competing phases and elements may have used any of our builds. Put on one zero, their energies agreed within 0.13 meV per atom in nine of ten, but about one magnetic run in fifty ended in another state."}, "notes": ["A learned potential took the relaxation's first steps, and DFT finished it. No distortion of lower symmetry was looked for, except any that an order of spins or orbitals brings, so the crystal may be unstable against one.", "The values with spin–orbit coupling rest on a further run, with no atom moved. All the others leave it out.", "The hull is built from a list of measured and predicted phases of these elements, in the same method. Most of those were relaxed by a learned potential and then loosely by DFT, which in a few left the potential's cell as it was.", "In our tests the cohesive energies of 22 transition metals missed by 0.4 eV per atom on average, and a compound carries its elements' errors in proportion.", "The states at the Fermi level are averaged over about 0.1 eV.", "A label such as Ba1 counts that element's sites, in the structure's order.", "The formation energy is relative to bcc Ba, hcp Mg, fcc Ag and fcc Au.", "Our list of phases has no other structure of this formula, so none was compared."], "structure": {"cell": {"a": 4.759, "c": 16.134}, "sites": [["Ba", "1a", 0, 0, 0], ["Ba", "2c", 0, 0, 0.2713], ["Mg", "2d", "1/3", "2/3", 0.4393], ["Ag", "2d", "1/3", "2/3", 0.8643], ["Au", "2d", "1/3", "2/3", 0.134], ["Au", "2d", "1/3", "2/3", 0.605]], "relaxed_in": "r²SCAN", "before_relaxation": {"source": "a calculated one from the Alexandria database", "space_group": "P-3m1", "cell": {"a": 4.82, "c": 16.17}, "sites": [["Ba", "1a", 0, 0, 0], ["Ba", "2c", 0, 0, 0.271], ["Mg", "2d", "1/3", "2/3", 0.438], ["Ag", "2d", "1/3", "2/3", 0.8641], ["Au", "2d", "1/3", "2/3", 0.1342], ["Au", "2d", "1/3", "2/3", 0.6051]]}}, "values": {"formation_energy_eV_per_atom": -0.555, "energy_above_hull_meV_per_atom": 56, "cohesive_energy_eV_per_atom": 3.19, "band_gap_eV": 0.0, "states_at_fermi_level_per_eV_per_atom": 0.32, "unenhanced_sommerfeld_coefficient_mJ_per_K2_per_mol_of_atoms": 0.75, "density_g_per_cm3": 7.68, "volume_Å3_per_atom": 28.77, "magnetic_order": "none", "formation_energy_with_spin_orbit_eV_per_atom": -0.554, "band_gap_with_spin_orbit_eV": 0.0, "states_at_fermi_level_with_spin_orbit_per_eV_per_atom": 0.33, "dimensions_of_bonding": 3, "is_polar": false, "nearest_neighbours_Å": {"Mg–Au": 2.67, "Ag–Au": 2.75, "Ba–Au": 3.4}, "neighbours": {"Ba1": "6 Au at 3.50 Å and 6 Ag at 3.51 Å", "Ba2": "6 Au (3 at 3.40 and 3 at 3.53 Å), 3 Ag at 3.51 Å and 3 Mg at 3.86 Å", "Mg": "4 Au (1 at 2.67 and 3 at 2.84 Å), 3 Mg at 3.37 Å and 3 Ba at 3.86 Å", "Ag": "3 Au at 2.75 Å and 6 Ba at 3.51 Å", "Au1": "3 Ag at 2.75 Å and 6 Ba (3 at 3.50 and 3 at 3.53 Å)", "Au2": "4 Mg (1 at 2.67 and 3 at 2.84 Å) and 3 Ba at 3.40 Å"}, "lowest_mixture_of_other_formulas": [{"formula": "BaAgAu", "space_group": "P-6m2", "share_of_atoms": 0.545, "formation_energy_eV_per_atom": -0.58, "structure_is_from": "OQMD"}, {"formula": "BaMg2Au2", "space_group": "I4/mmm", "share_of_atoms": 0.455, "formation_energy_eV_per_atom": -0.65, "structure_is_from": "OQMD"}], "energy_above_that_mixture_meV_per_atom": 56}, "notes_on_the_results": {"notes": ["No lower state came from starting with parallel spins."]}, "run_times": {"relaxation_and_ground_state": ["The learned potential PET-MAD, first guess at the structure, which DFT may not use (11 atoms): 8 s on 4 vCPUs (AMD EPYC).", "r²SCAN single point, 5 runs (11 atoms): from 11 s (144 k-points, light settings) to 22 s (36 k-points, spin-polarised) on 4 vCPUs (AMD EPYC), summing to 83 s.", "r²SCAN relaxation (11 atoms, 144 k-points, 4 steps): 9 s on 16 vCPUs (AMD EPYC).", "r²SCAN single point with band energies (11 atoms, 192 k-points, bands at 95 k-points): 15 s on 16 vCPUs (AMD EPYC).", "r²SCAN single point with density of states (11 atoms, 72 k-points, 576-point k-mesh for the density of states): 18 s on 16 vCPUs (AMD EPYC).", "r²SCAN+SOC single point with density of states (11 atoms, 72 k-points, 576-point k-mesh for the density of states): 24 s on 16 vCPUs (AMD EPYC).", "Together these used 24 vCPU-minutes."]}}